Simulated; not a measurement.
{"formula": "Zr2Co3Pt3", "space_group": "Pmmm", "property": "relaxed structure and formation energy", "method": {"name": "r²SCAN", "program": "dft", "known_error": "On magnetic metals in our tests, it missed measured formation enthalpies by 0.08 eV per atom and volumes by 2% on average. Its competing phases and elements may have used any of our builds. Put on one zero, their energies agreed within 0.13 meV per atom in nine of ten, but about one magnetic run in fifty ended in another state."}, "notes": ["A learned potential took the relaxation's first steps, and DFT finished it. No distortion of lower symmetry was looked for, except any that an order of spins or orbitals brings, so the crystal may be unstable against one.", "The values with spin–orbit coupling rest on a further run, with no atom moved and the spins started along c. All the others leave it out.", "The hull is built from a list of measured and predicted phases of these elements, in the same method. Most of those were relaxed by a learned potential and then loosely by DFT, which in a few left the potential's cell as it was.", "In our tests the cohesive energies of 22 transition metals missed by 0.4 eV per atom on average, and a compound carries its elements' errors in proportion.", "The states at the Fermi level are averaged over about 0.1 eV.", "A label such as Co1 counts that element's sites, in the structure's order.", "The formation energy is relative to ω-Zr (lower in r²SCAN than its usual form), ferromagnetic fcc Co (lower in r²SCAN than its usual form) and fcc Pt.", "Our list of phases has no other structure of this formula, so none was compared.", "r²SCAN puts the magnetic metals Cr, Fe and Co too low in energy beside many of their compounds, so one that has been made can seem unstable, most of all where that element is among its competing phases. In our tests, the formation energies of CoSb, Co₂P, Zr₂Co, HfCo₂, FeGe, FeSi and Cr₃Si lay about 0.1 to 0.2 eV per atom above measured ones, but those of Pt's alloys with Cr or Fe (CrPt₃, FePt, FePt₃ and Fe₃Pt) lay about as far below.", "r²SCAN can give a metal moments that are too large, or that the real one lacks, and can choose the wrong order."], "values": {"formation_energy_eV_per_atom": -0.64, "energy_above_hull_meV_per_atom": 99, "cohesive_energy_eV_per_atom": 5.97, "band_gap_eV": 0.0, "states_at_fermi_level_per_eV_per_atom": 0.3, "unenhanced_sommerfeld_coefficient_mJ_per_K2_per_mol_of_atoms": 0.7, "density_g_per_cm3": 13.33, "volume_Å3_per_atom": 14.71, "magnetic_order": "ferromagnetic", "kind_of_order_is_decided_in_this_method": true, "net_moment_μB_per_formula_unit": 2.65, "formation_energy_with_spin_orbit_eV_per_atom": -0.63, "band_gap_with_spin_orbit_eV": 0.0, "states_at_fermi_level_with_spin_orbit_per_eV_per_atom": 0.3, "dimensions_of_bonding": 3, "is_polar": false, "nearest_neighbours_Å": {"Zr–Co": 2.69, "Co–Pt": 2.71}, "neighbours": {"Zr": "6 Co (4 at 2.69 and 2 at 2.80 Å) and 6 Pt (4 at 2.76 and 2 at 2.81 Å) [cuboctahedron]", "Co1": "4 Zr at 2.69 Å, 4 Pt at 2.71 Å and 4 Co at 2.76 Å [cuboctahedron]", "Co2": "4 Zr at 2.69 Å, 4 Pt at 2.71 Å and 4 Co at 2.76 Å [cuboctahedron]", "Co3": "8 Pt (4 at 2.76 and 4 at 2.79 Å) and 4 Zr at 2.80 Å [cuboctahedron]", "Pt1": "4 Co at 2.76 Å, 4 Pt at 2.78 Å and 4 Zr at 2.81 Å [cuboctahedron]", "Pt2": "6 Co (4 at 2.71 and 2 at 2.79 Å), 4 Zr at 2.76 Å and 2 Pt at 2.78 Å [cuboctahedron]"}, "shortest_distances_of_other_pairs_Å": {"Zr–Zr": 3.71}, "lowest_mixture_of_other_formulas": [{"formula": "Zr7Pt10", "space_group": "Cmce", "share_of_atoms": 0.58, "formation_energy_eV_per_atom": -1.187, "structure_is_from": "the Materials Project"}, {"formula": "Co", "share_of_atoms": 0.375}, {"formula": "ZrPt3", "space_group": "P6_3/mmc", "share_of_atoms": 0.045, "formation_energy_eV_per_atom": -1.119, "structure_is_from": "the Materials Project"}], "energy_above_that_mixture_meV_per_atom": 99}, "structure": {"cell": {"a": 3.906, "b": 3.894, "c": 7.74}, "sites": [["Zr", "2q", 0, 0, 0.2394], ["Co", "1b", 0.5, 0, 0], ["Co", "1e", 0, 0.5, 0], ["Co", "1g", 0, 0.5, 0.5], ["Pt", "1d", 0.5, 0, 0.5], ["Pt", "2t", 0.5, 0.5, 0.2427]], "relaxed_in": "r²SCAN", "before_relaxation": {"source": "a guess, made by putting other elements into a known structure and scaling its cell", "space_group": "Pmmm", "cell": {"a": 3.888, "b": 3.921, "c": 7.746}, "sites": [["Zr", "2q", 0, 0, 0.2366], ["Co", "1b", 0.5, 0, 0], ["Co", "1e", 0, 0.5, 0], ["Co", "1g", 0, 0.5, 0.5], ["Pt", "1d", 0.5, 0, 0.5], ["Pt", "2t", 0.5, 0.5, 0.2407]]}}, "notes_on_the_results": {"notes": ["Its electrons could fill whole bands, but these overlap the next by at least 1.98 eV."]}, "run_times": {"relaxation_and_ground_state": ["The learned potential PET-OMat, first guess at the structure, which DFT may not use (8 atoms): 10 s on 4 vCPUs (AMD EPYC).", "r²SCAN single point, 9 runs (8 atoms): from 11 s (294 k-points, light settings) to 23 s (294 k-points, spin-polarised, light settings) on 4 vCPUs (AMD EPYC), summing to 2.5 min.", "r²SCAN single point, 15 runs (spin-polarised): from 13 s (8 atoms, 800 k-points) to 48 s (16 atoms, 147 k-points, light settings) on 16 vCPUs (AMD EPYC), summing to 6.5 min.", "r²SCAN relaxation, 4 runs (spin-polarised): from 19 s (8 atoms, 320 k-points, 5 steps) to 56 s (8 atoms, 320 k-points, 16 steps) on 16 vCPUs (AMD EPYC), summing to 2.4 min.", "r²SCAN single point with band energies (8 atoms, 800 k-points, bands at 330 k-points, spin-polarised): 19 s on 16 vCPUs (AMD EPYC).", "r²SCAN single point with density of states (8 atoms, 144 k-points, 1,152-point k-mesh for the density of states, spin-polarised): 18 s on 16 vCPUs (AMD EPYC).", "r²SCAN+SOC single point with density of states (8 atoms, 144 k-points, 1,152-point k-mesh for the density of states): 32 s on 16 vCPUs (AMD EPYC).", "Together these used 2.9 vCPU-hours."]}}